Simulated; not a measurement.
{"material": "amorphous Be₀.₉Si₀.₁O₁.₁ on 4H-SiC", "family": "amorphous insulators on GaN and silicon carbide", "design": {"channel": "4H-SiC", "host": "Be", "guest": "Si", "share": 0.1, "nitrogen": 0}, "what": "one cell of amorphous Be₀.₉Si₀.₁O₁.₁", "formula": "Be62O76Si7", "method": "Quenched from the melt with the learned potential PET-MAD, which also gave the vibrations, and relaxed with its cell in r²SCAN (our DFT code). The gap with vibrations is from one snapshot, so its difference from the gap at rest is noisy. A gap is at Γ. It passes over one filled level for every 20 anions, and up to as many empty ones that are spread over fewer than ten atoms. The optical permittivity is from r²SCAN in VASP.", "check_against_measurements": {"summary": "Barriers for holes were compared with 18 photoemission values from three groups, mostly of simple oxides on GaN. A change of insulator within one group's values was 0.63 eV off, against 1.03 eV for predicting no change, but among the metal oxides alone it was hardly better than predicting no change. Barriers for electrons failed the same check (1.6 eV off, no better than no change), and oxynitrides, the interface's own dipole and the other properties are unchecked.", "properties": {"barrier for holes": {"bar": "missed, with an error in a change of 0.63 eV, where 0.5 was allowed and predicting no change gives 1.03", "least_change_taken_as_resolved": "0.65 eV"}}, "failed": {"barrier for electrons": "an error in a change of 1.63 eV, against a bar of 0.50 and 1.60 for predicting no change"}}, "known_limit": "Against 12 measured cases on GaN and SiC, ten of this method's conduction edges were within about 0.8 eV, as often high as low. MgO's was about 3 eV too low, and that of an oxide of Al and Ti 1.5 eV too high. So a change in the barrier for electrons between insulators was no better than predicting none.", "caveats": ["By our own rule, a cell is partly crystallised if its cations' strongest Bragg peak is over half a perfect crystal's. Glassy ones have 0.15 to 0.4 of it, and some lie between.", "The hybrid's gaps of these glasses can miss those of real films by about 2 eV either way. Silica's is 9.9 eV against a measured 8.9 (Afanas'ev and Stesmans, 2000), and MgO's barriers on GaN are 2.3 eV for holes and 0.1 for electrons, against a measured 1.2 and 2.8 (Supardan and colleagues, 2019)."], "quench_ps": 15.0, "partly_crystallised": false, "density_g_cm3": 2.339, "optical_permittivity_zz": 2.568, "gap_ev": {"r2scan": 5.459, "hse06": 6.606, "dielectric_dependent_pbe0": 8.755, "dielectric_dependent_pbe0_with_vibrations": 8.538}, "cations": {"Be": {"anions_around": 3.435, "median_bond_angstrom": 1.593}, "Si": {"anions_around": 4.0, "median_bond_angstrom": 1.635}}, "largest_force_left_ev_angstrom": 0.059, "structure_from_learned_potential": {"lattice_angstrom": [[11.213, 0.0, 0.0], [0.0, 11.213, 0.0], [0.0, 0.0, 11.213]], "sites_fractional": [["O", 0.7249, 0.7028, 0.7991], ["Be", 0.363, 0.893, 0.5895], ["Be", 0.5431, 0.3222, 0.597], ["Be", 0.6465, 0.838, 0.0505], ["O", 0.7206, 0.1981, 0.3638], ["O", 0.5255, 0.0694, 0.8266], ["Be", 0.2737, 0.7204, 0.1532], ["Be", 0.386, 0.9329, 0.3942], ["Be", 0.2257, 0.7207, 0.412], ["Be", 0.8145, 0.791, 0.847], ["O", 0.4312, 0.9915, 0.511], ["O", 0.4145, 0.9823, 0.2685], ["O", 0.9275, 0.5983, 0.3948], ["Be", 0.127, 0.275, 0.7772], ["O", 0.9198, 0.0462, 0.3393], ["Be", 0.5281, 0.4605, 0.1967], ["Be", 0.3976, 0.5664, 0.505], ["O", 0.0649, 0.244, 0.3638], ["O", 0.3756, 0.2539, 0.8426], ["O", 0.9858, 0.8114, 0.2863], ["O", 0.0189, 0.3678, 0.76], ["Be", 0.4349, 0.7574, 0.0044], ["Be", 0.7835, 0.0638, 0.3237], ["O", 0.8421, 0.7768, 0.475], ["O", 0.2541, 0.5945, 0.5036], ["Si", 0.7367, 0.8808, 0.5126], ["Be", 0.1417, 0.6502, 0.5753], ["Be", 0.7114, 0.8997, 0.2532], ["Be", 0.0166, 0.295, 0.2394], ["O", 0.711, 0.9457, 0.3866], ["Be", 0.212, 0.2513, 0.3633], ["O", 0.2717, 0.3153, 0.4711], ["O", 0.1598, 0.1838, 0.6642], ["O", 0.7696, 0.8854, 0.9456], ["O", 0.5534, 0.9648, 0.0629], ["O", 0.0903, 0.4017, 0.5421], ["Be", 0.1716, 0.5636, 0.224], ["O", 0.2327, 0.9221, 0.6372], ["Be", 0.6874, 0.5254, 0.0645], ["O", 0.7937, 0.5776, 0.589], ["Be", 0.2385, 0.9445, 0.7674], ["Be", 0.2119, 0.1126, 0.923], ["Be", 0.0266, 0.8795, 0.7723], ["Be", 0.1995, 0.4465, 0.453], ["Be", 0.6082, 0.6906, 0.8602], ["Be", 0.2026, 0.3065, 0.5904], ["Be", 0.9212, 0.5256, 0.1621], ["O", 0.0996, 0.7591, 0.4923], ["Si", 0.5933, 0.2358, 0.2983], ["Be", 0.3504, 0.4524, 0.3062], ["O", 0.5011, 0.6113, 0.8118], ["O", 0.1988, 0.7001, 0.2742], ["O", 0.64, 0.4709, 0.9488], ["Be", 0.3992, 0.1206, 0.8278], ["Be", 0.8631, 0.0295, 0.697], ["Be", 0.3597, 0.3529, 0.7442], ["Be", 0.4859, 0.1145, 0.5071], ["O", 0.2919, 0.0425, 0.8392], ["O", 0.587, 0.5704, 0.1489], ["Si", 0.7998, 0.6355, 0.4579], ["Be", 0.5786, 0.1666, 0.7418], ["O", 0.2461, 0.3446, 0.0368], ["O", 0.8282, 0.3359, 0.8953], ["Be", 0.1566, 0.944, 0.1109], ["O", 0.5028, 0.6055, 0.5846], ["Be", 0.1038, 0.5626, 0.0295], ["Si", 0.0708, 0.0875, 0.6051], ["Be", 0.0096, 0.1157, 0.4114], ["Be", 0.9777, 0.7492, 0.4117], ["O", 0.7835, 0.9696, 0.612], ["O", 0.2087, 0.4642, 0.3136], ["O", 0.115, 0.9941, 0.2275], ["O", 0.7989, 0.5722, 0.1286], ["O", 0.8978, 0.5513, 0.8221], ["Be", 0.588, 0.4793, 0.3972], ["O", 0.8276, 0.0883, 0.817], ["Si", 0.942, 0.4209, 0.8706], ["O", 0.742, 0.0195, 0.1948], ["Be", 0.7172, 0.4649, 0.601], ["Be", 0.1169, 0.3142, 0.0202], ["O", 0.536, 0.1859, 0.6119], ["O", 0.703, 0.1073, 0.9861], ["O", 0.5629, 0.1784, 0.1721], ["Be", 0.176, 0.8919, 0.5109], ["O", 0.2276, 0.3783, 0.7155], ["Be", 0.9211, 0.4605, 0.3655], ["O", 0.109, 0.0202, 0.4818], ["O", 0.0631, 0.2258, 0.1283], ["O", 0.4242, 0.798, 0.6785], ["Si", 0.8204, 0.0223, 0.9514], ["O", 0.9657, 0.172, 0.5471], ["O", 0.0319, 0.4353, 0.9875], ["O", 0.1014, 0.6496, 0.9149], ["O", 0.6288, 0.7988, 0.5487], ["O", 0.565, 0.758, 0.9674], ["O", 0.169, 0.8096, 0.0718], ["O", 0.1862, 0.0603, 0.045], ["Si", 0.1869, 0.7633, 0.933], ["O", 0.6044, 0.3811, 0.2884], ["Be", 0.9989, 0.95, 0.2816], ["O", 0.6909, 0.5946, 0.3713], ["Be", 0.4067, 0.7164, 0.7854], ["O", 0.6467, 0.3838, 0.5124], ["Be", 0.452, 0.9137, 0.1572], ["Be", 0.9938, 0.3055, 0.4914], ["Be", 0.6897, 0.3908, 0.8434], ["O", 0.0046, 0.9976, 0.7005], ["O", 0.4841, 0.1832, 0.3816], ["O", 0.3002, 0.836, 0.4443], ["O", 0.399, 0.4601, 0.9531], ["Be", 0.5807, 0.0382, 0.9445], ["O", 0.4456, 0.5007, 0.3966], ["O", 0.6815, 0.789, 0.1808], ["O", 0.2703, 0.1744, 0.2659], ["O", 0.655, 0.2611, 0.7981], ["O", 0.9462, 0.039, 0.0119], ["Be", 0.7535, 0.3083, 0.4432], ["O", 0.9406, 0.7807, 0.7936], ["Be", 0.6909, 0.6463, 0.2076], ["O", 0.112, 0.2095, 0.9052], ["Be", 0.5297, 0.5258, 0.6956], ["O", 0.3918, 0.792, 0.1276], ["Be", 0.0474, 0.1295, 0.0225], ["O", 0.0384, 0.604, 0.1553], ["Be", 0.5129, 0.5118, 0.918], ["Be", 0.5256, 0.7384, 0.6023], ["Be", 0.7634, 0.2112, 0.8621], ["O", 0.0871, 0.5986, 0.6862], ["O", 0.1462, 0.8673, 0.8404], ["O", 0.9468, 0.4125, 0.2409], ["Be", 0.3216, 0.4618, 0.0754], ["Be", 0.778, 0.5875, 0.7423], ["O", 0.4653, 0.4024, 0.675], ["Be", 0.3962, 0.1216, 0.2816], ["Be", 0.006, 0.6476, 0.7954], ["Be", 0.3454, 0.3363, 0.9469], ["O", 0.4003, 0.4276, 0.1851], ["Be", 0.1688, 0.1218, 0.1839], ["Be", 0.0997, 0.4568, 0.677], ["O", 0.6794, 0.4798, 0.7302], ["Be", 0.6433, 0.0772, 0.1223], ["Be", 0.067, 0.7294, 0.2146], ["O", 0.3305, 0.744, 0.9038], ["O", 0.2413, 0.5811, 0.0949], ["O", 0.8725, 0.3696, 0.4572]]}, "structure_after_r2scan": {"lattice_angstrom": [[11.252, 0.116, -0.127], [0.116, 10.974, 0.057], [-0.127, 0.057, 11.334]], "sites_fractional": [["O", 0.7207, 0.7068, 0.7976], ["Be", 0.3639, 0.9004, 0.5949], ["Be", 0.5433, 0.3236, 0.5972], ["Be", 0.6453, 0.8356, 0.0529], ["O", 0.7211, 0.1964, 0.3659], ["O", 0.5287, 0.0644, 0.8258], ["Be", 0.272, 0.7194, 0.152], ["Be", 0.3837, 0.9297, 0.3947], ["Be", 0.2225, 0.72, 0.4097], ["Be", 0.8123, 0.7902, 0.8503], ["O", 0.4245, 0.995, 0.5096], ["O", 0.4171, 0.9788, 0.2704], ["O", 0.9256, 0.5998, 0.394], ["Be", 0.1277, 0.272, 0.7775], ["O", 0.922, 0.0494, 0.3367], ["Be", 0.5272, 0.4596, 0.1975], ["Be", 0.3978, 0.567, 0.5076], ["O", 0.0656, 0.2458, 0.3624], ["O", 0.3804, 0.2546, 0.8413], ["O", 0.9802, 0.8117, 0.2848], ["O", 0.0189, 0.3672, 0.7584], ["Be", 0.4351, 0.7543, 0.0063], ["Be", 0.7858, 0.0652, 0.3218], ["O", 0.8416, 0.7796, 0.4776], ["O", 0.2529, 0.5908, 0.5055], ["Si", 0.7349, 0.8859, 0.511], ["Be", 0.1401, 0.6496, 0.5743], ["Be", 0.713, 0.9002, 0.253], ["Be", 0.0164, 0.2939, 0.2369], ["O", 0.7103, 0.9486, 0.3833], ["Be", 0.2112, 0.2521, 0.3667], ["O", 0.2714, 0.3106, 0.4773], ["O", 0.1584, 0.1811, 0.6661], ["O", 0.7707, 0.8799, 0.9529], ["O", 0.554, 0.9662, 0.0639], ["O", 0.0892, 0.4038, 0.5412], ["Be", 0.1721, 0.5602, 0.2229], ["O", 0.2328, 0.9208, 0.6385], ["Be", 0.6849, 0.5244, 0.0639], ["O", 0.7946, 0.5775, 0.5894], ["Be", 0.2377, 0.9442, 0.7677], ["Be", 0.215, 0.1076, 0.9265], ["Be", 0.0234, 0.8821, 0.773], ["Be", 0.2013, 0.4469, 0.4552], ["Be", 0.6078, 0.69, 0.8611], ["Be", 0.201, 0.3045, 0.5926], ["Be", 0.9191, 0.5279, 0.1587], ["O", 0.0979, 0.7593, 0.4892], ["Si", 0.5942, 0.2357, 0.2982], ["Be", 0.3521, 0.4507, 0.3093], ["O", 0.5002, 0.6113, 0.8115], ["O", 0.1962, 0.6992, 0.2723], ["O", 0.6423, 0.4713, 0.9465], ["Be", 0.4021, 0.1175, 0.829], ["Be", 0.8603, 0.029, 0.6973], ["Be", 0.3603, 0.3533, 0.7413], ["Be", 0.4838, 0.1171, 0.5059], ["O", 0.2953, 0.0393, 0.8424], ["O", 0.5847, 0.5685, 0.1464], ["Si", 0.7998, 0.6362, 0.4589], ["Be", 0.5795, 0.1633, 0.7408], ["O", 0.2515, 0.338, 0.0339], ["O", 0.8313, 0.3331, 0.8922], ["Be", 0.1603, 0.9412, 0.1131], ["O", 0.5029, 0.6111, 0.5849], ["Be", 0.1026, 0.5621, 0.0283], ["Si", 0.0685, 0.0876, 0.6037], ["Be", 0.0104, 0.1179, 0.4104], ["Be", 0.9745, 0.7515, 0.4108], ["O", 0.7795, 0.9795, 0.607], ["O", 0.2102, 0.46, 0.3154], ["O", 0.1168, 0.9911, 0.2274], ["O", 0.7953, 0.5742, 0.1269], ["O", 0.8974, 0.5534, 0.8206], ["Be", 0.5874, 0.4822, 0.3988], ["O", 0.8273, 0.0806, 0.8196], ["Si", 0.9433, 0.4191, 0.8681], ["O", 0.7472, 0.0194, 0.1928], ["Be", 0.7155, 0.4664, 0.6023], ["Be", 0.1214, 0.3123, 0.0187], ["O", 0.5346, 0.1849, 0.6118], ["O", 0.7057, 0.1075, 0.9857], ["O", 0.5689, 0.1838, 0.1703], ["Be", 0.177, 0.8912, 0.5106], ["O", 0.2269, 0.3783, 0.7158], ["Be", 0.916, 0.4618, 0.3589], ["O", 0.1084, 0.0209, 0.4823], ["O", 0.0661, 0.2258, 0.1274], ["O", 0.4303, 0.8064, 0.6833], ["Si", 0.8229, 0.0179, 0.9553], ["O", 0.965, 0.1762, 0.5433], ["O", 0.0341, 0.4334, 0.9845], ["O", 0.102, 0.6492, 0.913], ["O", 0.628, 0.8046, 0.5472], ["O", 0.5644, 0.7561, 0.9684], ["O", 0.1713, 0.8084, 0.0679], ["O", 0.1926, 0.0579, 0.0486], ["Si", 0.1877, 0.7631, 0.9313], ["O", 0.6059, 0.384, 0.2926], ["Be", 0.999, 0.9516, 0.2779], ["O", 0.6901, 0.596, 0.3726], ["Be", 0.4082, 0.7216, 0.7873], ["O", 0.6473, 0.383, 0.5159], ["Be", 0.4542, 0.9115, 0.1587], ["Be", 0.9928, 0.3097, 0.489], ["Be", 0.6915, 0.3912, 0.8415], ["O", 0.0008, 0.9983, 0.6963], ["O", 0.4861, 0.1832, 0.3787], ["O", 0.2969, 0.8346, 0.4424], ["O", 0.4024, 0.461, 0.9595], ["Be", 0.5839, 0.0359, 0.9449], ["O", 0.4451, 0.5017, 0.3998], ["O", 0.6782, 0.7886, 0.1836], ["O", 0.2693, 0.1746, 0.2703], ["O", 0.6558, 0.2599, 0.7957], ["O", 0.95, 0.0358, 0.0137], ["Be", 0.753, 0.3083, 0.4434], ["O", 0.9362, 0.7851, 0.7954], ["Be", 0.6882, 0.6447, 0.2072], ["O", 0.1129, 0.2058, 0.9052], ["Be", 0.5295, 0.5285, 0.6958], ["O", 0.3923, 0.7889, 0.1275], ["Be", 0.0503, 0.1274, 0.0227], ["O", 0.0358, 0.6044, 0.1516], ["Be", 0.5131, 0.5109, 0.9184], ["Be", 0.5278, 0.7454, 0.6045], ["Be", 0.7639, 0.208, 0.8622], ["O", 0.0843, 0.602, 0.6849], ["O", 0.1442, 0.87, 0.839], ["O", 0.9435, 0.4125, 0.2371], ["Be", 0.3233, 0.4567, 0.078], ["Be", 0.7769, 0.5908, 0.7409], ["O", 0.4633, 0.4051, 0.6729], ["Be", 0.3943, 0.1196, 0.2867], ["Be", 0.005, 0.6494, 0.794], ["Be", 0.3491, 0.3362, 0.9451], ["O", 0.4005, 0.4242, 0.1903], ["Be", 0.1705, 0.1215, 0.1863], ["Be", 0.0977, 0.4576, 0.6757], ["O", 0.6785, 0.4826, 0.7291], ["Be", 0.6469, 0.08, 0.1212], ["Be", 0.0615, 0.7269, 0.2173], ["O", 0.3308, 0.7443, 0.9032], ["O", 0.2389, 0.5763, 0.0964], ["O", 0.8699, 0.3725, 0.4511]]}, "run_times": ["r²SCAN and HSE06 on the channel's crystal in our DFT code (8 atoms): 8 s on 16 vCPUs (Intel Xeon).", "melt, quench and vibrations of the glass with PET-MAD, 6 runs (145 atoms): 2,583 to 5,007 s each on 4 vCPUs (AMD EPYC).", "r²SCAN relaxation of the glass in our DFT code, 6 runs (145 atoms): 66 to 202 s each on 16 vCPUs (AMD EPYC).", "levels of the glass in our DFT code, once with HSE06 and twice with dielectric-dependent PBE0, 6 runs (145 atoms): 202 to 421 s each on 16 vCPUs (AMD EPYC, Intel Xeon).", "melt and quench of the insulator on the channel with PET-MAD, 10 runs (316 atoms): 1,033 to 3,113 s each on 16 vCPUs (AMD EPYC, Intel Xeon).", "r²SCAN relaxation of the stack in our DFT code, 10 runs (412 atoms): 125 to 394 s each on 16 vCPUs (AMD EPYC, Intel Xeon)."]}